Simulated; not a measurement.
{"formula": "Cu3PSe4", "space_group": "I-42m", "property": "doping limits", "method": {"name": "r²SCAN supercells of the charged native defects, at one k-point, corrected for their size, and set against HSE06's band edges", "program": "VASP 6.6.1, with our DFT code for the band edges and the permittivity, and pydefect 0.10.1 for the correction", "known_error": "Where two crystals' limits differed by 0.75 eV or more, the one with the lower value had reached the higher measured carrier density in 26 of 26 p-type pairs, mostly against three oxides, and 36 of 47 n-type ones, and in wide gaps the limits can be too hopeful by 0.7 eV or more."}, "notes": ["A limit is the Fermi level at which the first of these native defects costs nothing, and says nothing of whether a dopant dissolves or is shallow.", "The remaining notes are on the crystal's structure and ground state.", "r²SCAN puts Cu's and Ag's filled d levels too high, so such a compound's gap is typically 0.6 to 1.1 eV too narrow, and can close."], "caution": "Some of these results are doubtful; see the notes after them.", "values": {"host_band_gap_eV": 0.95, "p_type_limit_above_valence_band_eV": -1.01, "n_type_limit_below_conduction_band_eV": 0.5, "growth_for_these_limits": "the best for each doping"}, "structure": {"cell": {"a": 5.497, "c": 10.826}, "sites": [["Cu", "2a", 0, 0, 0], ["Cu", "4d", 0, 0.5, 0.25], ["P", "2b", 0, 0, 0.5], ["Se", "8i", 0.239, 0.239, 0.3767]], "relaxed_in": "r²SCAN", "starting_structure": "a calculated one from the Open Quantum Materials Database"}, "ground_state": {"method": "r²SCAN", "program": "our DFT code", "energy_above_hull_meV_per_atom": 0, "magnetic_order": "none"}, "notes_on_the_results": {"notes": ["The limits are from vacancies of Cu, P and Se; the vacancy of a whole PSe₄ ion; interstitial Cu, P and Se; the antisites Se on Cu, Se on P, Cu on Se, P on Cu, Cu on P and P on Se. Net charges are in brackets, with any spin. With its electrons paired, each is taken at its usual charges, or, if it has none, at growing charges of both signs, up to one that is too great for it, and beyond 4 only as far as its ions' full charges lead. Unpaired electrons are tried where one of those states has a level for them. A listed state needn't be the defect's stable one anywhere in the gap, and at a high charge may include carriers that the host traps beside it. No molecular ion was calculated as an interstitial. The supercell has 48 atoms, and its images lie 10.2 Å apart. There, at one mean-value k-point, away from Γ, VASP relaxed 57 defect structures with PBEsol, and then, with r²SCAN, each defect's best at each charge that it held. A relaxation stops, often at its first step in the second functional, once it is predicted to gain under 4 meV more in the first or 8 meV in the second, and that gain is counted. One that runs out of steps may have up to 50 meV left. The size correction (after Kumagai and Oba) uses a static permittivity of 14.1 to 14.2 by axis, from our DFT code's perturbation theory with r²SCAN. That functional gives this crystal a direct gap of only 0.28 eV, so the permittivity is a rough one, from a coarse k-mesh that avoids the points of high symmetry.", "Aligned by the mean electrostatic potential, HSE06's valence-band top lies 0.54 eV below r²SCAN's, and its conduction-band bottom 0.13 eV above r²SCAN's, whose gap is 0.27 eV with the supercell's settings. The chemical potentials are bounded by the crystal's competing phases, calculated in our DFT code with r²SCAN at 0 K. Any lower form of its own formula is ignored.", "p-type limit: −1.01 eV, counted from the valence-band top into the gap, and so inside the band. Only with the Fermi level there would interstitial Cu (+) cost nothing. This is in the growth that favours p-type doping most, with chemical potentials, counted from the elements at 0 K, of −0.38 eV for Cu, −0.38 eV for P and −0.02 eV for Se, in equilibrium with solid CuSe from our own calculations and solid Cu₂PSe₄ from OQMD. The limit depends on how stable solid Cu₂PSe₄ really is, for which only a predicted structure was used.", "In that growth, with the Fermi level at the valence-band top, the formation energies, in the order in which the donors would pin it, are 1.01 eV for interstitial Cu (+), 1.14 eV for Se on Cu (+), 2.02 eV for interstitial P (+) and 2.05 eV for Cu on Se (+). For the PSe₄ vacancy (3+) there is only a rough estimate from PBEsol, by which it would pin the Fermi level later. Interstitial Cu (+) has 3 Cu at 2.44 to 2.47 Å, 1 P at 2.44 Å and 6 Se at 2.69 to 2.88 Å.", "n-type limit: 0.50 eV, counted from the conduction-band bottom into the gap. With the Fermi level there, the Cu vacancy (−) costs nothing. This is in the growth that favours n-type doping most, with chemical potentials, counted from the elements at 0 K, of −0.16 eV for Cu, −0.15 eV for P and −0.25 eV for Se, in equilibrium with solid CuSe from our own calculations and solid Cu₄P₃Se₄ from OQMD. The limit depends on how stable solid CuSe and solid Cu₄P₃Se₄ really are, for which only a predicted structure was used.", "In that growth, with the Fermi level at the conduction-band bottom, the formation energies, in the order in which the acceptors would pin it, are −0.50 eV for the Cu vacancy (−), −0.25 eV for Cu on P (−, spin 1/2), −0.14 eV for Cu on P (2−), 0.05 eV for P on Se (−), 1.45 eV for the P vacancy (3−), 1.14 eV for the P vacancy (2−, spin 1/2), 1.97 eV for Cu on Se (3−), 1.86 eV for the Se vacancy (2−), 2.37 eV for Cu on Se (2−, spin 1/2), 3.56 eV for interstitial Se (3−, spin 1/2), 2.93 eV for interstitial Se (2−), 1.77 eV for Cu on Se (−) and 3.44 eV for interstitial Se (−, spin 1/2). Where a defect costs more at a greater charge, by these energies it never takes that charge with the Fermi level in the gap. Around the Cu vacancy (−), its 4 nearest Se (at first 2.43 Å away) move about 0.05 Å inwards.", "The Se vacancy (2+), the Se vacancy (+), interstitial P (5+), interstitial P (3+), interstitial P (4+), interstitial P (2+), Se on Cu (3+), Se on Cu (2+), Se on P (+), Cu on Se (3+), Cu on Se (2+), P on Cu (4+), P on Cu (2+), P on Cu (3+) and P on Cu (+) are left out, since each doesn't hold that charge here, and takes electrons from the valence band or from distant atoms. The Se vacancy (−), the P vacancy (5−), the P vacancy (4−), Cu on P (4−) and Cu on P (3−) are left out, since each doesn't hold that charge here, and gives electrons to the conduction band or to distant atoms. Whether a defect holds a charge was tested only in PBEsol or r²SCAN, so a state that is left out might be held with the Fermi level between r²SCAN's band edge and HSE06's. The p-type limit lies beyond r²SCAN's own band edge, so such a state could pin the Fermi level sooner. A hole or an electron in a wide orbital that is made of a band's own states is taken to move with that band's edge from r²SCAN to HSE06. The formation energies above include that change, which is 0.27 eV for the Se vacancy (2−), 0.54 eV for interstitial Se (−, spin 1/2), 0.13 eV for interstitial Se (3−, spin 1/2) and 0.54 eV for Cu on Se (2−, spin 1/2). Far inside a band, a charge state that wasn't calculated can form first. So may one that the defect doesn't hold at the band's edge. Such a limit can therefore be too hopeful, by up to about 1 eV.", "Another form of this crystal is 4 meV per atom lower, so this one may be unstable to a distortion that this supercell can't hold."]}, "run_times": {"this_property": ["Our DFT code, r²SCAN single point (8 atoms, 75 k-points): 7 s on 4 vCPUs (AMD EPYC).", "Our DFT code, HSE06 single point with band energies (8 atoms, 5×5×5 k-mesh, bands at 3 k-points): 78 s on 16 vCPUs (AMD EPYC).", "Our DFT code, HSE06 single point (8 atoms, 5×5×5 k-mesh): 36 s on 16 vCPUs (AMD EPYC).", "Our DFT code, r²SCAN single point with band energies (8 atoms, 147 k-points, bands at 4 k-points): 11 s on 4 vCPUs (AMD EPYC).", "Our DFT code, r²SCAN DFPT permittivity and Born charges with their ground state (8 atoms, 75 k-points): 13 min on 4 vCPUs (AMD EPYC).", "Our DFT code, r²SCAN DFPT Γ-point phonons with their ground state (8 atoms, 75 k-points): 15 min on 16 vCPUs (AMD EPYC).", "pydefect, finite-size charge corrections, 79 runs: 2 to 3 s each on 4 vCPUs, summing to 2.8 min.", "Its runs, timed or not, include those on the perfect crystal, and any on an element, but not those behind its hull of competing phases."]}}